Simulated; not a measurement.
{"subject": "a clean grain boundary", "material": "MgO (rock salt)", "boundary": "Σ19 (331)[1-10] symmetric tilt boundary", "method": "Plane-wave PAW DFT in our DFT code, at 0 K, without vibrations or spin–orbit coupling. The cell is a periodic bicrystal of 132 atoms, with two equivalent boundaries about 16 Å apart. r²SCAN relaxed its atoms (to 0.01 eV/Å, from a shaken start in place of the program's test for saddles) and its third vector, with the other two held at r²SCAN's bulk lattice. The boundary's energy is the bicrystal's excess over the perfect crystal, on the same k-points in the plane. The work of separation is the energy to part one boundary into two faces in 2 times its repeat, so it has no plastic work and no larger reconstruction. The faces are as the cut leaves them, and may keep part of the boundary. They may also be rough, or rebuild within that repeat as they relax. r²SCAN relaxed the faces on a coarser mesh, and their energy is on one as fine as the bicrystal's. Wherever its k-points in the plane aren't the bicrystal's, the work counts from a further single point of the bicrystal on them. The values in HSE06 and PBEsol are single points on r²SCAN's structures, scaled evenly to each method's own bulk volume. The bicrystal's mesh has 11 k-points (8 in HSE06), a Gaussian smearing of 0.01 eV is extrapolated to none, and the smooth cutoff's middle is 540 eV in r²SCAN, 510 eV in HSE06 and 510 eV in PBEsol. The search for lower electronic states was on for these energies.", "search": "Potentials only proposed the structures. 3,240 trials, many with annealing, varied the grains' slide and the boundary's number of atoms, in repeats of up to 2 coincidence cells, at the crystal's own composition. Most ran on the learned potential NEP89, and the learned potential PET-MAD ranked the best. The first two searches, which were independent, ended on the same energy. r²SCAN relaxed 5 candidates, and this is the lowest that ended soundly, or the simplest within 0.003 J/m² plus 0.7% of it. The cut is the weakest that the potential found in 679 trials, in the boundary's own repeat and a larger one. It tried flat and wavy cuts, and others from annealing which side each atom goes to, on a fitted count of broken bonds.", "lab_check": "Too few measurements could be compared to pass or fail our energies of oxides' boundaries. The mean error of r²SCAN was 0.83 J/m² for 2 loosely measured polycrystals, MgO and Al₂O₃ (45% of their size). Two or three ordered boundaries stood for each.", "our_tests": "These are of samples from all our crystals. Of 62 boundaries searched again, about three times as long and from other seeds, 4 fell by 3 to 5% in energy and no other by over 1%. In 30, grains 1.7 times as thick changed the energy by 1.3% on average (at most 6.5%), and the excess volume by 0.03 Å (10% of its mean). Relaxing 13 again, with no symmetry and the program's own tolerances and test for saddles, left 12 within 0.5%, while one grain of the other transformed. On six, VASP's r²SCAN was within 3% of our DFT code's in the work of separation, and in the energy within 4%, or 0.003 J/m² for a twin of 0.02.", "doubts": ["Its work of separation is an upper bound, as a larger repeat or a further search may find a weaker cut."], "geometry": {"relation": "The upper grain is the lower one turned by 180° about the boundary's normal.", "disorientation_deg": 26.5, "lower_grain's_directions": {"x": "[1-10]", "y": "[11-6]"}, "r²SCAN_lattice_constants_A": [4.204, 4.204, 4.204], "in_series": ["symmetric tilt about [1-10], at 153.5° (the tilt angle, which is 0° on (001))"]}, "boundary_energy_J_m2": {"r²SCAN": 2.281, "HSE06": 2.236, "PBEsol": 2.135}, "work_of_separation_J_m2": {"r²SCAN": 1.84, "HSE06": 1.58, "PBEsol": 1.73}, "agreement": "The methods agree on the sign of the boundary's energy, and span 6% of r²SCAN's value. The methods agree on the sign of the work of separation, and span 14% of r²SCAN's value.", "in_the_RPA": {"method": "The RPA on r²SCAN's orbitals, structure and lattice, with a screening cutoff of 400 eV, beside r²SCAN on the same coarse mesh. Its convergence wasn't tested.", "mesh": [2, 2, 1], "boundary_energy_J_m2": {"RPA": 2.346, "r²SCAN": 2.282}}, "r²SCAN_plain_faces": {"about": "r²SCAN relaxed the perfect crystal's slab, 14 Å thick or more and in its smallest repeat, at the flat cut on this plane that the potential found weakest. Where the grains' planes differ, it's the mean of their two slabs. Those faces may be polar, and then lie far above the reconstructed ones that a real crystal would have. The work to those faces is the work of that cleaving less the boundary's energy.", "work_of_cleaving_the_perfect_crystal_J_m2": 7.13, "work_of_separation_to_those_faces_J_m2": 4.85}, "r²SCAN_form": {"about": "A bond joins unlike atoms within 2.63 Å, so any between like atoms go uncounted. An atom is disturbed if its nearest shells, of twelve or more atoms, lie, as a root mean square, over a tenth of the shortest bond from their places in either grain. A hole's radius is the distance from its middle to the nearest nucleus. Counts are for one boundary.", "excess_volume_A3_per_A2": 0.46, "repeat_in_coincidence_cells": 2, "repeat's_area_A2": 38.5, "the_boundary's_plane_is": "a glide plane", "disturbed_atoms_per_nm2": 62.3, "net_bonds_missing_per_nm2": 15.6, "bonds_cut_in_separation_per_nm2": 28.6, "shortest_distances_A": {"bicrystal": {"Mg–Mg": 2.77, "Mg–O": 1.96, "O–O": 2.61}, "bulk": {"Mg–Mg": 2.97, "Mg–O": 2.1, "O–O": 2.97}}, "roomiest_hole's_radius_A": {"bicrystal": 1.96, "bulk": 1.82}}, "r²SCAN_sites": {"about": "The 12 most disturbed of the boundary's unlike sites, and then the bulk's.", "columns": ["element", "height_over_the_boundary_A", "in_each_repeat", "bonds", "shortest_bond_A", "mean_bond_A", "voronoi_volume_A3", "bader_charge_e"], "rows": [["Mg", 0.02, 2, 5, 2.0, 2.01, 9.8, 1.72], ["Mg", 0.85, 2, 4, 1.96, 2.03, 12.6, 1.73], ["O", 0.1, 2, 6, 2.01, 2.18, 10.7, -1.74], ["O", 1.32, 2, 5, 2.0, 2.03, 10.1, -1.72], ["O", 1.28, 2, 6, 2.01, 2.09, 9.1, -1.75], ["O", 2.16, 2, 5, 1.96, 2.05, 10.6, -1.73], ["O", 2.16, 2, 5, 1.96, 2.05, 10.6, -1.73], ["Mg", 1.67, 2, 6, 2.01, 2.13, 9.6, 1.74], ["Mg", 1.67, 2, 6, 2.01, 2.15, 9.8, 1.74], ["Mg", 2.68, 2, 6, 2.04, 2.09, 9.1, 1.74], ["Mg", 2.69, 2, 6, 2.06, 2.09, 9.1, 1.74], ["Mg", 3.54, 2, 6, 2.08, 2.11, 9.4, 1.74], ["Mg", "bulk", null, 6, 2.1, 2.1, 9.3, 1.74], ["O", "bulk", null, 6, 2.1, 2.1, 9.3, -1.74]]}, "band_edges_eV": {"about": "The bicrystal's levels are of its sampled k-points alone, which can miss their extremes by tenths of an eV, and a level within about 0.05 eV of an edge can't be told from it. The grains' edges are the perfect crystal's, aligned by the potentials at the atoms in their middles, and where the grains differ, the edge nearer to midgap is taken, and their offset alone narrows the cell's gap. A level beyond its edge, or a gap wider than the crystal's, comes from that sampling or the thin grains, and means only that no level was found in the gap there.", "r²SCAN": {"gap": 3.91, "the_perfect_crystal's_gap": 5.69, "highest_filled_level_over_the_valence_edge": 0.03, "lowest_empty_level_over_the_conduction_edge": -1.76}, "HSE06": {"gap": 4.77, "the_perfect_crystal's_gap": 6.55, "highest_filled_level_over_the_valence_edge": 0.01, "lowest_empty_level_over_the_conduction_edge": -1.77}, "PBEsol": {"gap": 3.16, "the_perfect_crystal's_gap": 4.62, "highest_filled_level_over_the_valence_edge": 0.03, "lowest_empty_level_over_the_conduction_edge": -1.42}}, "r²SCAN_other_forms": [{"repeat_in_coincidence_cells": 2, "boundary_energy_J_m2": 2.34, "excess_volume_A3_per_A2": 0.42}, {"repeat_in_coincidence_cells": 1, "boundary_energy_J_m2": 2.476, "excess_volume_A3_per_A2": 0.1}], "r²SCAN_structure": {"about": "The relaxed bicrystal, in Cartesian Å. One boundary lies at z = 16.36, and the other at about 1.", "cell": [[5.945, 0.0, 0.0], [-1.486, 6.478, 0.0], [0.0, -0.684, 32.754]], "atoms": ["O 1.50 0.57 0.11", "O 4.45 0.76 0.15", "Mg 4.46 2.84 0.58", "O 4.45 4.78 1.33", "Mg 0.00 0.31 1.41", "Mg 2.98 0.31 1.45", "O 1.48 4.78 1.53", "Mg 1.49 2.84 2.27", "O 1.48 0.76 2.71", "O 4.47 0.56 2.75", "Mg 3.00 5.04 3.10", "Mg -0.02 5.04 3.10", "O 0.05 3.09 3.59", "O 2.92 3.08 3.59", "Mg -0.03 1.07 4.11", "Mg 3.00 1.06 4.11", "O 4.47 5.43 4.51", "O 1.47 5.45 4.54", "Mg 4.46 3.39 4.97", "Mg 1.48 3.42 5.07", "O 4.46 1.37 5.54", "O 1.48 1.36 5.54", "Mg 2.97 5.79 5.99", "Mg 0.00 5.79 5.99", "O 2.98 3.75 6.48", "O 0.00 3.75 6.48", "Mg 2.97 1.71 6.98", "Mg 0.00 1.71 6.98", "O 4.46 6.14 7.44", "O 1.49 6.14 7.44", "Mg 4.46 4.09 7.91", "Mg 1.49 4.09 7.93", "O 4.46 2.04 8.42", "O 1.49 2.05 8.42", "Mg 1.49 0.00 8.89", "Mg 4.46 0.00 8.89", "O 2.97 4.43 9.37", "O 0.00 4.43 9.37", "Mg 2.97 2.38 9.86", "Mg 0.00 2.39 9.87", "O 2.97 0.34 10.34", "O 0.00 0.34 10.35", "Mg 4.46 4.77 10.81", "Mg 1.49 4.77 10.81", "O 4.46 2.73 11.31", "O 1.48 2.73 11.31", "Mg 4.46 0.68 11.80", "Mg 1.49 0.69 11.80", "O 2.98 5.11 12.24", "O 0.00 5.10 12.25", "Mg 2.97 3.06 12.72", "Mg 0.00 3.08 12.82", "O 2.99 1.03 13.25", "O -0.01 1.05 13.27", "Mg 1.46 5.42 13.67", "Mg 4.49 5.41 13.68", "O 1.54 3.39 14.20", "O 4.41 3.39 14.20", "Mg 4.48 1.44 14.68", "Mg 1.46 1.44 14.69", "O -0.01 5.91 15.03", "O 2.98 5.72 15.07", "Mg 2.97 3.63 15.51", "O 2.98 1.70 16.26", "Mg 2.97 -0.31 16.34", "Mg 0.00 -0.31 16.37", "O 0.01 1.70 16.46", "Mg 0.00 3.63 17.20", "O 0.01 5.72 17.64", "O 2.96 5.91 17.68", "Mg 4.44 1.44 18.03", "Mg 1.50 1.44 18.03", "O 1.44 3.39 18.52", "O 4.51 3.39 18.52", "Mg 1.51 5.41 19.04", "Mg 4.43 5.42 19.04", "O 2.96 1.05 19.44", "O 0.01 1.03 19.47", "Mg 2.97 3.08 19.90", "Mg 0.00 3.06 20.00", "O 2.97 5.10 20.47", "O 0.00 5.11 20.47", "Mg 1.49 0.68 20.92", "Mg 4.46 0.69 20.92", "O 4.46 2.72 21.41", "O 1.49 2.73 21.41", "Mg 4.46 4.77 21.91", "Mg 1.49 4.77 21.91", "O 2.97 0.34 22.37", "O 0.00 0.34 22.37", "Mg 2.97 2.39 22.85", "Mg 0.00 2.38 22.86", "O 2.97 4.43 23.35", "O 0.00 4.43 23.35", "Mg 1.49 0.00 23.82", "Mg 4.46 0.00 23.82", "O 1.49 2.04 24.30", "O 4.46 2.05 24.30", "Mg 4.46 4.09 24.79", "Mg 1.49 4.09 24.79", "O 0.00 -0.34 25.27", "O 2.97 -0.34 25.27", "Mg 2.97 1.70 25.75", "Mg 0.00 1.70 25.75", "O 2.97 3.75 26.24", "O 0.00 3.75 26.24", "Mg 0.00 5.79 26.72", "Mg 2.97 5.79 26.72", "O 4.46 1.36 27.19", "O 1.49 1.36 27.19", "Mg 4.46 3.41 27.68", "Mg 1.49 3.41 27.69", "O 4.46 5.45 28.17", "O 1.48 5.45 28.17", "Mg 2.97 1.03 28.63", "Mg 0.00 1.02 28.63", "O 2.97 3.07 29.13", "O 0.00 3.07 29.13", "Mg 0.00 5.10 29.62", "Mg 2.97 5.11 29.62", "O 4.46 0.68 30.07", "O 1.49 0.69 30.07", "Mg 4.46 2.73 30.54", "Mg 1.49 2.71 30.64", "O 4.45 4.77 31.07", "O 1.50 4.74 31.10", "Mg 0.03 0.37 31.50", "Mg 2.95 0.38 31.50", "O -0.05 2.40 32.02", "O 3.02 2.41 32.02", "Mg 2.95 4.35 32.51", "Mg 0.02 4.35 32.51"]}, "run_times": ["search for the boundary's low forms, on the learned potential NEP89 (in LAMMPS) and the learned potential PET-MAD, 4 runs: 728 to 1,121 s each on 16 vCPUs (AMD EPYC, Intel Xeon).", "r²SCAN relaxation of the bulk, in our DFT code (2 atoms): 5 s on 16 vCPUs (AMD EPYC).", "r²SCAN relaxation of one form of the boundary, with single points of it and of the perfect crystal, in our DFT code, 5 runs (64 to 136 atoms): 42 to 123 s each on 16 vCPUs (AMD EPYC, Intel Xeon).", "r²SCAN single points of the bicrystal and the perfect crystal, in our DFT code, 3 runs (66 to 136 atoms): 107 to 161 s each on 16 vCPUs (AMD EPYC, Intel Xeon).", "search for the weakest cut, on the learned potential PET-MAD, 2 runs (132 to 264 atoms): 141 to 263 s each on 16 vCPUs (AMD EPYC).", "r²SCAN relaxation and single point of the cleaved cell, in our DFT code (132 atoms): 185 s on 16 vCPUs (AMD EPYC).", "search for the weakest cut, by annealing on broken bonds and then on the learned potential PET-MAD, 2 runs (132 to 264 atoms): 200 to 401 s each on 16 vCPUs (AMD EPYC).", "r²SCAN relaxation and single point of the cleaved cell, in our DFT code (264 atoms): 36 s on one H100.", "r²SCAN single point of the bicrystal, on the k-points of its wider cleaved cell, in our DFT code (132 atoms): 18 s on one H100.", "HSE06 relaxation of the bulk, in our DFT code (2 atoms): 25 s on 16 vCPUs (AMD EPYC).", "HSE06 single points of the bicrystal and the perfect crystal, in our DFT code (132 atoms): 50 s on one H100.", "HSE06 single point of the cleaved cell, in our DFT code (264 atoms): 119 s on one H100.", "HSE06 single point of the bicrystal, on the k-points of its wider cleaved cell, in our DFT code (132 atoms): 49 s on one H100.", "PBEsol relaxation of the bulk, in our DFT code (2 atoms): 5 s on 16 vCPUs (AMD EPYC).", "PBEsol single points of the bicrystal and the perfect crystal, in our DFT code (132 atoms): 91 s on 16 vCPUs (AMD EPYC).", "PBEsol single point of the cleaved cell, in our DFT code (264 atoms): 16 s on one H100.", "PBEsol single point of the bicrystal, on the k-points of its wider cleaved cell, in our DFT code (132 atoms): 9 s on one H100.", "search for the perfect crystal's weakest flat cut, on the learned potential PET-MAD (30 atoms): 29 s on 8 vCPUs (AMD EPYC).", "r²SCAN relaxation and single point of the cleaved cell, in our DFT code (30 atoms): 1,971 s on 8 vCPUs (Intel Xeon).", "r²SCAN and RPA single points of the bicrystal and the perfect crystal, in our DFT code (132 atoms): 165 s on one H100."]}